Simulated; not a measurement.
{"formula": "Ca2LaCu4Ga2", "space_group": "C2/m", "property": "Bader charges", "method": {"name": "r²SCAN, with Bader's analysis of the density", "program": "our DFT code", "known_error": "In our tests on over 100 crystals, our DFT code's and VASP's mean charges of an element differed by 0.01 e in the median, and by about 0.3 e at most, in perchlorates, where our DFT code's match a calculation with all the electrons."}, "notes": ["Sites are numbered by element in the order of the structure's list, and are given only where an element's atoms differ by 0.05 e or more.", "A Bader charge is not an oxidation state: in a salt it's usually smaller, and in an alloy it also counts how the atoms share the space.", "Our own script averages the atoms' charges, and gives any maximum of the density on a bond between two like atoms of a non-metal or metalloid to those atoms.", "Electrons between the atoms, as in an electride, count as an atom's unless the density has a maximum there."], "values": {"mean_charges_e": {"Ca": 1.32, "La": 1.38, "Cu": -0.68, "Ga": -0.64}, "charges_of_unlike_sites_e": {"Cu1": -0.79, "Cu2": -0.58}, "mean_basin_volumes_Å3": {"Ca": 14.8, "La": 24.9, "Cu": 19.7, "Ga": 23.7}}, "structure": {"cell": {"a": 10.437, "b": 4.246, "c": 8.318, "beta": 101.56}, "sites": [["Ca", "4i", 0.3744, 0, 0.6134], ["La", "2a", 0, 0, 0], ["Cu", "4i", 0.0825, 0, 0.637], ["Cu", "4i", 0.2614, 0, 0.9141], ["Ga", "4i", 0.3243, 0, 0.2211]], "relaxed_in": "r²SCAN", "starting_structure": "a calculated one from the Open Quantum Materials Database"}, "ground_state": {"method": "r²SCAN", "program": "our DFT code", "energy_above_hull_meV_per_atom": 29, "magnetic_order": "none"}, "run_times": {"this_property": ["Our DFT code, r²SCAN single point with Bader charges (9 atoms, 480 k-points): 16 s on 16 vCPUs (AMD EPYC)."]}}